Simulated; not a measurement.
{"formula": "CuAsSe", "space_group": "Pbcn", "property": "effective masses", "method": {"name": "r²SCAN without spin–orbit coupling or phonons, as the bare bands' conductivity masses, averaged over each edge's carriers at 300 K", "program": "The DFT code and BoltzTraP2 26.3.1", "known_error": "Our tests don't cover masses that fail their checks, or that are from a gap under 0.1 eV."}, "notes": ["Carrier masses, by BoltzTraP2 on the DFT code's bands in r²SCAN without spin–orbit coupling, whose gap is 0.08 eV. They are averaged over the carriers in all of a band edge's valleys at 300 K, with one relaxation time. The figures in these notes are only a guide, and aren't given as values.", "The remaining notes are on the crystal's structure and ground state.", "r²SCAN puts Cu's and Ag's filled d levels too high, so such a compound's gap is typically 0.6 to 1.1 eV too narrow, and can close."], "caution": "Some of these results are doubtful; see the notes after them.", "values": {"electron_mass_mₑ": null, "hole_mass_mₑ": null}, "structure": {"cell": {"a": 11.785, "b": 6.786, "c": 19.265}, "sites": [["Cu", "8d", 0.1674, 0.1843, 0.1396], ["Cu", "8d", 0.1684, 0.4759, 0.3056], ["Cu", "8d", 0.1699, 0.1426, 0.4714], ["As", "8d", 0.015, 0.0024, 0.684], ["As", "8d", 0.016, 0.3511, 0.8539], ["As", "8d", 0.0167, 0.3225, 0.5169], ["Se", "8d", 0.1656, 0.1434, 0.3471], ["Se", "8d", 0.1661, 0.4819, 0.6814], ["Se", "8d", 0.1665, 0.1874, 0.0152]], "relaxed_in": "r²SCAN", "starting_structure": "a measured one from the Crystallography Open Database"}, "ground_state": {"method": "r²SCAN", "program": "dft", "energy_above_hull_meV_per_atom": 0, "magnetic_order": "none"}, "notes_on_the_results": {"notes": ["Electrons, whose edge lies at Γ: 0.29 mₑ along b, 0.34 along c and 0.46 along a, with a harmonic mean of 0.35. Their density-of-states mass, with all bands and valleys, is 0.26 mₑ. At the edge's own wavevector, the next band lies 0.40 eV higher. Among the states within 0.1 eV of the edge, that vertical distance falls to about 0.12 eV.", "Holes, whose edge lies at Γ: 0.30 mₑ along b, 0.47 along c and 0.60 along a, with a harmonic mean of 0.42. Their density-of-states mass, with all bands and valleys, is 0.55 mₑ. At the edge's own wavevector, the next band lies 0.02 eV lower. Among the states within 0.1 eV of the edge, that vertical distance falls to zero.", "With a gap under 0.1 eV the masses are unsure, since a slight error in the levels could close it, or change a light mass greatly."]}, "run_times": {"this_property": ["r²SCAN single point with band energies, 8 runs (72 atoms, 30 k-points): from 85 s (bands at 12 k-points) to 8.1 min (bands at 196 k-points) on 16 vCPUs (AMD EPYC), summing to 49 min.", "BoltzTraP2, band interpolation and Boltzmann transport (72 atoms, 11 bands, 424 irreducible k-points): 7 s on 4 vCPUs (AMD EPYC).", "Together these used 13 vCPU-hours."]}}